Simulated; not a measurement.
{"formula": "ZrRu4Al3", "space_group": "P4/mmm", "property": "optical response and colour of a metal", "method": {"name": "r²SCAN", "program": "dft", "known_error": "In our tests on 21 metals, its reflectance near 633 nm missed the measured one by 4 percentage points in the median, but by 19 to 28 in copper, TiN and AuAl₂, and in an earlier test by 38 in VN."}, "notes": ["The spectrum is that of independent particles, without local fields or spin–orbit coupling. The free electrons' damping isn't calculated, but taken as 0.1 eV. The transitions between bands are smeared by 0.1 eV, and their lifetimes, which would smooth peaks and dips, are left out.", "A reflectance is a flat surface's at normal incidence, and the colour is that of its mirror reflection in daylight. They and ε are means over polarisations. The film is free-standing and has that mean ε, and the sunlight is AM1.5G. The sphere is far smaller than the wavelength, and a value for a range is a mean over photon energy. The dip is the lowest clear local minimum from 390 to 750 nm, and its place is only rough.", "The lowest plasmon is taken as the first energy at which ε₁ rises through zero with an ε₂ under 2, or under 5 if that zero is sharp. The strongest peak of energy loss can lie far higher. Over 8 eV ε₁ often grazes zero, so the plasmon can be many eV wide, and another zero could have counted. Its energy hasn't been tested against measurement."], "values": {"unscreened_plasma_energy_of_free_electrons_eV": 5.05, "least_unscreened_plasma_energy_over_polarisations_eV": 4.97, "polarisation_of_plasmon_and_onset": "none, as they are those of the mean ε", "lowest_plasmon_eV": 21.46, "interband_onset_eV": null, "reflectance_percent": {"450 nm": 44, "550 nm": 35, "633 nm": 34, "650 nm": 35}, "permittivity_at_633_nm": {"ε1": 3.1, "ε2": 7.6}, "dip_in_reflectance": {"wavelength_nm": 610, "reflectance_percent": 33}, "interband_ε2": {"0.5 eV": 65, "0.75 eV": 28, "1 eV": 20, "1.25 eV": 17, "1.5 eV": 13, "2 eV": 7.5, "3 eV": 15, "5 eV": 11}, "colour_CIELAB": {"L*": 66, "a*": 2, "b*": -10, "C*": 10}, "sunlight_absorbed_by_an_opaque_piece_percent": 45, "daylight_through_a_10_nm_film_percent": 41, "width_of_hyperbolic_range_eV": 0.0, "absorption_of_a_small_sphere_in_water_um2_per_um3": {"400 to 700 nm": 13, "700 to 1350 nm": 9.2}, "mean_interband_ε2_from_800_to_2500_nm": 24}, "structure": {"cell": {"a": 4.322, "c": 6.128}, "sites": [["Zr", "1a", 0, 0, 0], ["Ru", "4i", 0, 0.5, 0.263], ["Al", "1b", 0, 0, 0.5], ["Al", "1c", 0.5, 0.5, 0], ["Al", "1d", 0.5, 0.5, 0.5]], "relaxed_in": "r²SCAN", "starting_structure": "a calculated one from the Alexandria database"}, "ground_state": {"method": "r²SCAN", "program": "dft", "energy_above_hull_meV_per_atom": 0, "magnetic_order": "none"}, "notes_on_the_results": {"notes": ["The DFT code found the electrons' ground state again for the spectrum, with its own PAW datasets, at the structure that an earlier build had relaxed. The spectrum's ε₁ includes, at each photon energy, the part from the empty bands above those that are summed, and from the atoms' cores where their datasets allow that.", "The free electrons' plasma energy is 5.05 eV (5.1 across c and 5.0 along c). The mean ε₁ first rises through zero at 1.84 eV, but with an ε₂ of 7.8 that is too damped to count as a plasmon. The lowest zero that is sharp, or has little loss, is the plasmon at 21.46 eV.", "Up to 8 eV, the mean ε₂ of the transitions between bands has a local peak of 19 at 3.9 eV. It is already over 1 at 0.3 eV, the lowest energy that is looked at, so no onset is given. A clear window, in which it stays under 1 just above the plasmon, is looked for only where the plasmon lies under 5 eV.", "At 633 nm, by axis, ε is 4.7 + 7.7i across c and −0.24 + 7.5i along c. Depending on the polarisation, it reflects 31% across c and 38% along c, a contrast of 7 points.", "Between 0.5 and 5 eV, a small sphere of it in water absorbs with its most prominent peak at 1.72 eV, where its cross-section for each volume is 21 μm² per μm³ and ε is −1.7 + 7.4i for the polarisation that absorbs most. By 5 eV that cross-section has risen further, to 48. The sphere's plasmon needs ε₁ near −3.5 and a small ε₂.", "From 5.22 eV to 5.79 eV, ε₁ is negative for one polarisation and positive for another, and that is the widest of several such stretches. But to count as hyperbolic it has to be larger in size than ε₂ in both, and no such range is 0.05 eV wide. Within that stretch it comes nearest at 5.60 eV, where ε is −1.5 + 8.0i across c and 0.70 + 9.8i along c.", "ε₁ only grazes zero at the plasmon of 21.46 eV, so a small change in ε₁ would remove that crossing. At energies just above the plasmon it stays under 0.01, and it turns negative again at 21.57 eV. Its widest positive stretch after that is from 21.94 eV to the spectrum's end, at 24.00 eV."]}, "run_times": {"this_property": ["r²SCAN single point with independent-particle optics (8 atoms, 490 k-points, 62 empty bands, k·p interpolation between 245 of the k-points): 15 s on 16 vCPUs (Intel Xeon)."]}}